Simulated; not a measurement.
{"formula": "MnF2", "space_group": "P4_2/mnm", "property": "relaxed structure and ground state", "method": {"name": "PBE+U (U = 3.9 eV on Mn)", "program": "dft", "in_general": "The crystal is relaxed with density functional theory in a plane-wave PAW code, using PBE+U, with spin. That is PBE, a GGA functional, with Dudarev's U of 2.4 eV on V, 2.8 eV on Cr, 3.9 eV on Mn, 3.5 eV on Fe, 3.32 eV on Co, 6.2 eV on Ni, 4.38 eV on Mo and 6.2 eV on W. DFT starts from a learned potential's guess (PET-MAD or PET-OMat) where that lies near the starting structure, and from the starting structure too where the guess goes far. A few collinear magnetic orders are tried wherever a moment survives, and the relaxation keeps the starting symmetry unless such an order, or an order of the orbitals, lowers it. All this is at 0 K, for perfectly ordered crystals, without zero-point energy, spin–orbit coupling or long-range dispersion forces. Each U acts on the metal's d orbitals, made orthogonal to its neighbours' orbitals. The values are those that Wang et al. use (2021, Sci. Rep. 11, 15496), but we refitted V's, Cr's and Fe's to measured enthalpies, since theirs act on other orbitals and are too strong on these. With a U the d electrons can settle in several states, so the DFT code searches for the lowest within the cell. Where its orbitals have less symmetry than the crystal, the atoms are free to follow.", "caveats": ["The reference energies of O₂, F₂, Cl₂ and each metal with a U, and most values of U, were fitted to measured formation enthalpies, which may have included this crystal's."]}, "values": {"volume_Å3_per_atom": 13.94, "density_g_per_cm3": 3.69, "formation_energy_eV_per_atom": -3.028, "band_gap_eV": 3.63, "least_direct_gap_eV": 3.66, "magnetic_order": "antiferromagnetic", "net_spin_moment_μB_per_formula_unit": 0.0, "largest_atomic_spin_moment_μB": 4.28}, "structure": {"cell": {"a": 4.986, "c": 3.364}, "sites": [["Mn", "2a", 0, 0, 0], ["F", "4f", 0.3054, 0.3054, 0]], "relaxed_in": "PBE+U (U = 3.9 eV on Mn)", "starting_structure": "a measured one from the Crystallography Open Database", "before_relaxation": {"space_group": "P4_2/mnm", "cell": {"a": 4.874, "c": 3.311}, "sites": [["Mn", "2a", 0, 0, 0], ["F", "4f", 0.3053, 0.3053, 0]]}}, "measured": ["Measured at an unlisted temperature: a = 4.874 Å and c = 3.311 Å (Baur and Khan, Acta Crystallographica B, 1971; COD 9007535). The relaxed volume is 6.3% larger. In the measured cell, the relaxed fractional coordinates put every atom within 0.01 Å of its measured place."], "notes_on_the_results": {"notes": ["Relaxed MnF₂: space group P4_2/mnm, 6 atoms in the primitive cell, 13.94 Å³ per atom, 3.69 g/cm³", "Neighbours: Mn has 6 F (2 at 2.15 and 4 at 2.17 Å) [MnF₆ octahedron, angles 78 to 102°]. F has 3 Mn (1 at 2.15 and 2 at 2.17 Å). The shortest Mn–Mn distance is 3.36 Å.", "Formation energy: −3.028 eV per atom, from Mn's fitted energy and F₂'s fitted energy.", "Magnetism: antiferromagnetic, with no net moment. Spins are parallel out to 3.36 Å, and opposed in all of the Mn–Mn pairs at 3.91 Å and in none at 4.99 Å. The spins form alternating (100) layers, 2.5 Å apart. The moments within atomic spheres, whose radii are about 0.4 of each atom's shortest bond and so grow with it, are Mn ±4.28 μB.", "This is the lowest state found from nine collinear starts. On the structure relaxed from parallel spins, rougher runs with fewer k-points give the states these energies in meV per Mn, by the share of Mn–Mn pairs that are opposed: this order (none at 3.36 Å, all at 3.91 Å and none at 4.99 Å), −14.7; half at 3.36 Å, 3/4 at 3.91 Å and none at 4.99 Å, −11.4; all at 3.36 Å, half at 3.91 Å and none at 4.99 Å, −8.0; all at 3.36 Å, half at 3.91 Å and half at 4.99 Å, −7.9; parallel, 0. With the full k-points, and relaxed only where that promised a gain, this state lies 14.7 meV per Mn below parallel spins. This order promised next to none, so its structure is the one to which the parallel start relaxed. The list leaves out further states, from −7.8 up.", "Occupations of the d shells' natural orbitals, out of 1 for each spin, with U = 3.9 eV on Mn: Mn, majority 1.00 × 5 and minority 0.07, 0.06, 0.02 × 3.", "Band gap (PBE+U): 3.63 eV, indirect, from X to Γ. The least direct gap is 3.66 eV, at Γ."]}, "run_times": {"this_calculation": ["PBE+U single point, 13 runs (spin-polarised): from 5 s (6 atoms, 72 k-points, light settings) to 35 s (24 atoms, 18 k-points, light settings) on 4 vCPUs (Intel Xeon), summing to 3.0 min.", "PBE+U relaxation (6 atoms, 175 k-points, spin-polarised, 5 steps): 46 s on 4 vCPUs (Intel Xeon).", "PBE+U single point with band energies, 2 runs (6 atoms, 432 k-points, spin-polarised): 24 s (bands at 138 k-points) and 33 s (bands at 24 k-points) on 4 vCPUs (Intel Xeon).", "Together these used 19 vCPU-minutes."]}}